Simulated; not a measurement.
{"formula": "FrK4F5", "space_group": "C2/m", "property": "refractive index and optical absorption", "method": {"name": "r²SCAN by independent particles, moved to HSE06's gap, without excitons, local fields, phonons or spin–orbit coupling", "program": "dft", "known_error": "In our tests on 54 crystals with direct gaps over 1.2 eV, it missed the refractive index measured below the gap by 3% on average, while Abbe numbers were about a quarter too high, and absorption near the edge was often only half the measured."}, "notes": ["The onsets rest on HSE06's gap, which is too narrow in such halides, and leave out excitons, which lower a real edge and so take back part of that error. In our tests on five, that gap lay from 1.5 eV under the measured edge of absorption to 0.3 above it.", "The remaining notes are on the crystal's structure and ground state.", "Nearly all the compounds of Fr from which the hull is built are copies of like elements' compounds, so a missing competing phase is likelier than usual.", "The gap of a halide in r²SCAN is typically 25 to 35% too narrow, by our tests.", "With spin–orbit coupling a gap in r²SCAN is usually too narrow, so it needn't be nearer the real one than the gap without."], "caution": "Some of these results are doubtful; see the notes after them.", "values": {"refractive_index_at_long_wavelengths": 1.45, "electronic_permittivity": 2.11, "refractive_index_at_589_nm": 1.46, "birefringence_at_long_wavelengths": 0.007, "birefringence_at_589_nm": 0.007, "abbe_number": 84, "onset_of_direct_absorption_at_1_per_μm_eV": 7.59, "onset_above_band_gap_eV": 0.18, "onset_of_direct_absorption_at_10_per_μm_eV": 8.27, "direct_absorption_at_589_nm_per_μm": 0, "efficiency_of_an_ideal_solar_cell_0.5_μm_thick_by_direct_absorption_percent": 0.0}, "structure": {"cell": {"a": 12.834, "b": 3.895, "c": 9.562, "beta": 119.22}, "sites": [["Fr", "2a", 0, 0, 0], ["K", "4i", 0.2, 0, 0.7882], ["K", "4i", 0.4021, 0, 0.5948], ["F", "2c", 0, 0, 0.5], ["F", "4i", 0.2077, 0, 0.3209], ["F", "4i", 0.3863, 0, 0.1191]], "relaxed_in": "r²SCAN", "starting_structure": "a guess, made by putting other elements into another crystal's structure, with its cell estimated from like compounds, by learned potentials and a fit to DFT's volumes"}, "ground_state": {"method": "r²SCAN", "program": "dft", "energy_above_hull_meV_per_atom": 29, "magnetic_order": "none"}, "notes_on_the_results": {"notes": ["Every transition is moved up by 1.19 eV, which makes the least direct gap 7.46 eV, as in HSE06. The band gap in HSE06 is 7.41 eV, and without phonons nothing is absorbed between the two.", "The transition across r²SCAN's least direct gap, at Γ, is weak: its Kane energy 2|p|²/m is 0.81 eV, as a mean over polarisations. The first transition at that point whose mean Kane energy is 1 eV or more lies 0.11 eV higher.", "Some polarisation reaches 1 per μm at 7.50 eV, and at 7.66 eV all of them do, a spread of 0.16 eV. The first polarisation lies nearly perpendicular to the ab plane and the last along b, 90° apart.", "Up to 14 eV, the mean ε₂, smoothed by 0.1 eV, has peaks of 1.8 at 11.7 eV, 1.8 at 12.8 eV and 3.0 at 13.8 eV.", "Spin–orbit coupling, which is left out, narrows the least direct gap by 0.22 eV, and may move the onsets by as much."]}, "run_times": {"this_property": ["HSE06 single point with band energies (10 atoms, 30 k-points, bands at 5 k-points): 28 s on 16 vCPUs (Intel Xeon).", "r²SCAN single point with independent-particle optics, 2 runs (10 atoms, 108 k-points): 32 s (1 k-point for the optics, 27 empty bands) and 6.7 min (44 empty bands, k·p interpolation between the k-points) on 4 vCPUs (Intel Xeon).", "Together these used 37 vCPU-minutes."]}}